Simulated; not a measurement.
{"formula": "NaNbCl6", "space_group": "P2_1/c", "property": "vacancy", "of": {"defect": "Cl vacancy", "site": ["Cl", "4e", 0.1056, 0.7472, 0.0028], "charge": 0}, "method": {"name": "r²SCAN+rVV10 supercell, relaxed in a fixed cell", "program": "dft", "known_error": "In 25 pure metals the vacancy's energy was 0.3 eV from the measured one on average and up to 1.1 eV off, and five vacancies other than O's in compounds with a gap were 0.2 to 1.1 eV too low; no alloy or metallic compound was checked, and of magnetic compounds only two oxides, whose O vacancies were 0.3 and 0.9 eV too high."}, "notes": ["It is in a supercell of 128 atoms that repeats every 13.6 Å.", "In the compound the chemical potential of Cl is at most its element's, and wherever it is lower, the vacancy costs less by as much.", "Only the neutral defect was calculated, though in a crystal with a gap a charged one may cost less.", "An element's sites are numbered in the order in which the structure lists them.", "The remaining notes are on the crystal's structure and ground state.", "The gap of a halide in r²SCAN+rVV10 is typically 25 to 35% too narrow, by our tests."], "values": {"formation_energy_with_its_atom_put_in_its_element_eV": 2.44, "the_same_with_no_atom_moved_eV": 3.05, "element_as": "Cl₂ molecules", "change_of_net_moment_muB": 1.0}, "structure": {"cell": {"a": 6.308, "b": 6.79, "c": 18.73, "beta": 91.15}, "sites": [["Na", "4e", 0.2033, 0.1878, 0.2527], ["Nb", "4e", 0.2592, 0.7145, 0.6129], ["Cl", "4e", 0.0506, 0.0345, 0.8461], ["Cl", "4e", 0.0816, 0.0097, 0.654], ["Cl", "4e", 0.1056, 0.7472, 0.0028], ["Cl", "4e", 0.3835, 0.6826, 0.7391], ["Cl", "4e", 0.4146, 0.0852, 0.0889], ["Cl", "4e", 0.4409, 0.1052, 0.4107]], "relaxed_in": "r²SCAN+rVV10", "starting_structure": "a measured one from the Crystallography Open Database"}, "ground_state": {"method": "r²SCAN+rVV10", "program": "dft", "energy_above_hull_meV_per_atom": 0, "magnetic_order": "none"}, "notes_on_the_results": {"notes": ["Of the sites that DFT relaxed, the cheapest is Cl3.", "Relaxing moves the nearest atom, Nb, by 0.40 Å outwards. One further Cl atom moves by 0.9 Å.", "The crystal's gap in r²SCAN+rVV10 is 2.54 eV, and the vacancy leaves 1.0 electrons in levels about 0.2 eV under the conduction band. In so small a cell, the vacancy's energy can lie 0.5 eV from a lone one's.", "A learned potential (PET-OMat) gave DFT its first guesses, and found no other low minimum by pushing the atoms around this vacancy. From the undistorted crystal, DFT reached the same energy. Also relaxed: Cl2, 0.04 eV higher (its largest move is Nb's 0.45 Å and its highest filled level lies about 2.5 eV above the valence band); Cl5, 0.08 eV higher (its largest move is Nb's 0.56 Å and its highest filled level lies about 2.4 eV above the valence band); Cl4, 0.08 eV higher (its largest move is Cl's 0.46 Å, its shortest new contact is Cl–Na at 2.99 Å and its highest filled level lies about 2.5 eV above the valence band); Cl1, 0.08 eV higher; Cl6, 0.12 eV higher."]}, "run_times": {"this_property": ["The learned potential PET-OMat, relaxations of a supercell with a vacancy (127 atoms, 6 defect positions): 2.2 min on 16 vCPUs (AMD EPYC).", "r²SCAN+rVV10 relaxation in a fixed cell, 25 runs (3 k-points): from 67 s (127 atoms, 6 steps) to 4.6 min (127 atoms, spin-polarised, 8 steps) on 16 vCPUs, summing to 61 min.", "r²SCAN+rVV10 single point, 37 runs: from 9 s (32 atoms, 36 k-points) to 4.8 min (127 atoms, 9 k-points, spin-polarised) on 16 vCPUs (AMD EPYC), summing to 76 min.", "r²SCAN+rVV10 single point (32 atoms, 12 k-points): 14 s on 4 vCPUs (AMD EPYC).", "Together these used 37 vCPU-hours.", "Its runs, timed or not, include those on the perfect crystal, but not any shared ones behind its element's energy."]}}